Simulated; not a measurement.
{"formula": "Hf2Pd9Ga", "space_group": "P4/mmm", "property": "relaxed structure and formation energy", "method": {"name": "r²SCAN", "program": "dft", "known_error": "On alloys and other crystals with few anions or none in our tests, it missed measured formation enthalpies by 0.05 eV per atom and volumes by 1.5% on average. Its competing phases and elements may have used any of our builds. Put on one zero, their energies agreed within 0.13 meV per atom in nine of ten, but about one magnetic run in fifty ended in another state."}, "notes": ["A learned potential took the relaxation's first steps, and DFT finished it. No distortion of lower symmetry was looked for, except any that an order of spins or orbitals brings, so the crystal may be unstable against one.", "The values with spin–orbit coupling rest on a further run, with no atom moved. All the others leave it out.", "The hull is built from a list of measured and predicted phases of these elements, in the same method. Most of those were relaxed by a learned potential and then loosely by DFT, which in a few left the potential's cell as it was.", "In our tests the cohesive energies of 22 transition metals missed by 0.4 eV per atom on average, and a compound carries its elements' errors in proportion.", "The states at the Fermi level are averaged over about 0.1 eV.", "A label such as Pd1 counts that element's sites, in the structure's order.", "The formation energy is relative to hcp Hf, fcc Pd (ferromagnetic in r²SCAN, unlike the real metal; the moments lower that metal by about 10 meV per Pd atom) and α-Ga.", "Our list of phases has no other structure of this formula, so none was compared."], "values": {"formation_energy_eV_per_atom": -0.768, "energy_above_hull_meV_per_atom": 1, "cohesive_energy_eV_per_atom": 5.14, "band_gap_eV": 0.0, "states_at_fermi_level_per_eV_per_atom": 0.21, "unenhanced_sommerfeld_coefficient_mJ_per_K2_per_mol_of_atoms": 0.5, "density_g_per_cm3": 12.42, "volume_Å3_per_atom": 15.43, "magnetic_order": "none", "formation_energy_with_spin_orbit_eV_per_atom": -0.766, "band_gap_with_spin_orbit_eV": 0.0, "states_at_fermi_level_with_spin_orbit_per_eV_per_atom": 0.22, "dimensions_of_bonding": 3, "is_polar": false, "nearest_neighbours_Å": {"Pd–Ga": 2.76, "Pd–Pd": 2.76, "Hf–Pd": 2.77}, "neighbours": {"Hf": "12 Pd (4 at 2.77, 4 at 2.80 and 4 at 2.84 Å) [cuboctahedron]", "Pd1": "8 Pd at 2.76 Å and 4 Ga at 2.80 Å [cuboctahedron]", "Pd2": "8 Pd (4 at 2.80 and 4 at 2.81 Å) and 4 Hf at 2.84 Å [cuboctahedron]", "Pd3": "4 Hf at 2.80 Å and 8 Pd (4 at 2.80 and 4 at 2.81 Å) [cuboctahedron]", "Pd4": "8 Pd (2 at 2.76 and 6 at 2.80 Å), 2 Ga at 2.76 Å and 2 Hf at 2.77 Å [cuboctahedron]", "Ga": "12 Pd (8 at 2.76 and 4 at 2.80 Å) [cuboctahedron]"}, "shortest_distances_of_other_pairs_Å": {"Hf–Ga": 3.86, "Hf–Hf": 3.96, "Ga–Ga": 3.96}, "lowest_mixture_of_other_formulas": [{"formula": "Hf3Pd12Ga", "space_group": "P4/mmm", "share_of_atoms": 0.667, "formation_energy_eV_per_atom": -0.8, "structure_is_by_analogy": true}, {"formula": "HfPd6Ga", "space_group": "P4/mmm", "share_of_atoms": 0.333, "formation_energy_eV_per_atom": -0.705, "structure_is_by_analogy": true}], "energy_above_that_mixture_meV_per_atom": 1}, "structure": {"cell": {"a": 3.961, "c": 11.797}, "sites": [["Hf", "2g", 0, 0, 0.3274], ["Pd", "1c", 0.5, 0.5, 0], ["Pd", "2e", 0, 0.5, 0.5], ["Pd", "2h", 0.5, 0.5, 0.3313], ["Pd", "4i", 0, 0.5, 0.1633], ["Ga", "1a", 0, 0, 0]], "relaxed_in": "r²SCAN", "before_relaxation": {"source": "a calculated one from the Alexandria database", "space_group": "P4/mmm", "cell": {"a": 3.991, "c": 11.904}, "sites": [["Hf", "2g", 0, 0, 0.3285], ["Pd", "1c", 0.5, 0.5, 0], ["Pd", "2e", 0, 0.5, 0.5], ["Pd", "2h", 0.5, 0.5, 0.3319], ["Pd", "4i", 0, 0.5, 0.1643], ["Ga", "1a", 0, 0, 0]]}}, "notes_on_the_results": {"notes": ["The relaxed crystal is itself among the listed phases, one from Alexandria.", "No lower state came from starting with parallel spins."]}, "run_times": {"relaxation_and_ground_state": ["The learned potential PET-MAD, first guess at the structure, which DFT may not use (12 atoms): 12 s on 4 vCPUs (Intel Xeon).", "r²SCAN single point, 5 runs (12 atoms): from 10 s to 35 s (both of those: 243 k-points, spin-polarised, light settings) on 4 vCPUs, summing to 1.7 min.", "r²SCAN relaxation (12 atoms, 196 k-points, 4 steps): 11 s on 16 vCPUs (Intel Xeon).", "r²SCAN single point with band energies (12 atoms, 256 k-points, bands at 126 k-points): 14 s on 16 vCPUs (Intel Xeon).", "r²SCAN single point with density of states (12 atoms, 150 k-points, 1,200-point k-mesh for the density of states): 27 s on 16 vCPUs (Intel Xeon).", "r²SCAN+SOC single point with density of states (12 atoms, 150 k-points, 1,200-point k-mesh for the density of states): 66 s on 16 vCPUs (Intel Xeon).", "Together these used 39 vCPU-minutes."]}}